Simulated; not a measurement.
{"formula": "BaCu2GeS4", "space_group": "I-42m", "property": "band gap under pressure", "method": {"name": "r²SCAN, from cells of slightly less and more volume with the shape and atoms relaxed, at 0 K", "program": "dft", "known_error": "In our tests of r²SCAN on nine mostly stiff crystals without moments, the gap's dE/d ln V was on average 1.0 eV from the measured one and its dE/dP 7 meV per GPa, though a soft crystal's error per GPa can be many times that."}, "notes": ["The remaining notes are on the crystal's structure and ground state.", "r²SCAN puts Cu's and Ag's filled d levels too high, so such a compound's gap is typically 0.6 to 1.1 eV too narrow, and can close."], "caution": "Some of these results are doubtful; see the notes after them.", "structure": {"cell": {"a": 6.348, "c": 8.516}, "sites": [["Ba", "2a", 0, 0, 0], ["Cu", "4d", 0, 0.5, 0.25], ["Ge", "2b", 0, 0, 0.5], ["S", "8i", 0.1953, 0.1953, 0.3389]], "relaxed_in": "r²SCAN", "starting_structure": "a calculated one from the Alexandria database"}, "values": {"gap_slope_with_pressure_meV_per_GPa": null, "gap_slope_with_log_volume_eV": null, "least_direct_gap_slope_with_log_volume_eV": 3.35, "hydrostatic_bulk_modulus_GPa": 58.7}, "ground_state": {"method": "r²SCAN", "program": "dft", "energy_above_hull_meV_per_atom": 63, "band_gap_eV": 1.11, "magnetic_order": "none"}, "notes_on_the_results": {"notes": ["With 2% less and more volume (steps of 0.02 in ln V), and the shape and atoms relaxed, the pressure changes by +1.22 and −1.12 GPa, which is a bulk modulus of 58.7 GPa. Each 1% of volume changes a by 0.15% and c by 0.70%.", "The r²SCAN gap changes by −67 meV when squeezed and by −3 meV when stretched. Those make no single slope, as the bottom of the conduction bands moves to another k-point when stretched. The squeezed side alone gives a dE/d ln V of 3.33 eV and the stretched side −0.16, and neither counts as a result.", "The least direct gap changes by −67 meV when squeezed and by +67 meV when stretched, so its dE/d ln V is 3.35 eV and its dE/dP is −57.1 meV per GPa.", "In this method a strain lowers the structure's energy, so it is mechanically unstable, and these results are for it with its symmetry kept.", "The remaining notes are on the crystal's structure and ground state.", "The crystal lies 63 meV per atom above another structure of this formula, one from the Materials Project in space group P3_121."]}, "run_times": {"this_property": ["r²SCAN relaxation in a fixed cell, 5 runs (8 atoms, 6×6×6 k-mesh): from 12 s (1 step) to 30 s (4 steps) on 4 vCPUs (Intel Xeon), summing to 1.7 min.", "r²SCAN single point with band energies, 3 runs (8 atoms, 75 k-points, bands at 37 k-points): 11 s each on 4 vCPUs (Intel Xeon), summing to 33 s.", "Together these used 9.0 vCPU-minutes."]}}